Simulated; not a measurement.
{"formula": "C13H9NOS", "space_group": "P2_1", "property": "effective masses", "method": {"name": "r²SCAN+rVV10 without spin–orbit coupling or phonons, as the bare bands' conductivity masses, averaged over each edge's carriers at 300 K", "program": "The DFT code and BoltzTraP2 26.3.1"}, "notes": ["A carrier's mass is the harmonic mean over directions.", "The distance to the next band is the least at one k-point, among the states within 0.1 eV of the edge.", "A density-of-states mass gives the effective density of states at 300 K, and can lie under the conductivity mass where a band isn't parabolic.", "Values are capped at 50 mₑ. A heavier mass is only rough, and the interpolation's noise can make it far too light.", "Coordinates of k are in the reciprocal axes of the conventional cell.", "The remaining notes are on the crystal's structure and ground state.", "In a crystal of molecules, the gap in r²SCAN+rVV10 was typically 35 to 45% narrower than by G₀W₀ in our tests."], "values": {"electron_mass_mₑ": 15, "electron_masses_by_direction_mₑ": {"along b": 8.6, "along a": 12, "normal to the ab plane": "over 50"}, "electron_density_of_states_mass_mₑ": 13, "effective_density_of_conduction_states_at_300_K_per_cm3": 1.2e+21, "conduction_bottom_at": "near k = (0.48, 0.33, 0.07)", "distance_to_the_next_conduction_band_eV": 0.0, "hole_mass_mₑ": 5.3, "hole_masses_by_direction_mₑ": {"along b": 3.2, "along a": 4.8, "normal to the ab plane": 21}, "hole_density_of_states_mass_mₑ": 6.9, "effective_density_of_valence_states_at_300_K_per_cm3": 4.5e+20, "valence_top_at": "near k = (0.24, 0, 0.01)", "distance_to_the_next_valence_band_eV": 0.0}, "structure": {"cell": {"a": 3.817, "b": 12.345, "c": 10.344, "beta": 94.8}, "sites": [["C", "2a", 0.0728, 0, 0.3268], ["C", "2a", 0.0813, 0.2023, 0.2856], ["C", "2a", 0.0732, 0.8086, 0.3718], ["C", "2a", 0.1057, 0.3973, 0.2584], ["C", "2a", 0.0985, 0.8881, 0.8595], ["C", "2a", 0.123, 0.6943, 0.8335], ["C", "2a", 0.1338, 0.2932, 0.7452], ["C", "2a", 0.1311, 0.4754, 0.7885], ["C", "2a", 0.1723, 0.9123, 0.4071], ["C", "2a", 0.1933, 0.3051, 0.329], ["C", "2a", 0.192, 0.109, 0.3674], ["C", "2a", 0.2111, 0.7878, 0.9056], ["C", "2a", 0.2532, 0.1825, 0.7875], ["H", "2a", 0.1354, 0.159, 0.8764], ["H", "2a", 0.1522, 0.7397, 0.4323], ["H", "2a", 0.1713, 0.9595, 0.9166], ["H", "2a", 0.1978, 0.4758, 0.2942], ["H", "2a", 0.1867, 0.1229, 0.7118], ["H", "2a", 0.3278, 0.93, 0.497], ["H", "2a", 0.3524, 0.3082, 0.4204], ["H", "2a", 0.3739, 0.7832, 0.9966], ["H", "2a", 0.5376, 0.1816, 0.8101], ["O", "2a", 0.3844, 0.1211, 0.4683], ["N", "2a", 0.2335, 0.3755, 0.8236], ["S", "2a", 0.2804, 0.5729, 0.9018]], "relaxed_in": "r²SCAN+rVV10", "starting_structure": "a measured one from the Crystallography Open Database"}, "ground_state": {"method": "r²SCAN+rVV10", "program": "dft", "energy_above_hull_meV_per_atom": 198, "magnetic_order": "none"}, "notes_on_the_results": {"notes": ["Electrons, whose edge lies at a point near k = (0.48, 0.33, 0.07): 8.57 mₑ along b, 12.2 along a and 220 normal to the ab plane, with a harmonic mean of 14.8. Their density-of-states mass, with all bands and valleys, is 13.2 mₑ. At the edge's own wavevector, the next band lies 0.03 eV higher. Among the states within 0.1 eV of the edge, that vertical distance falls to zero."], "on_the_method": {"known_error": "We have no test on crystals of molecules or on bands as narrow as its electrons' and holes', whose masses depend strongly on the functional, and whose real carriers often hop as small polarons."}}, "run_times": {"this_property": ["r²SCAN+rVV10 single point with band energies, 6 runs (50 atoms, 20 k-points): from 5 s (bands at 2 k-points) to 1.8 min (bands at 320 k-points) on 16 vCPUs, summing to 5.5 min.", "BoltzTraP2, band interpolation and Boltzmann transport (50 atoms, 4 bands, 504 irreducible k-points): 5 s on 4 vCPUs (AMD EPYC).", "Together these used 88 vCPU-minutes."]}}